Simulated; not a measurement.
{"material": "amorphous Si₂₀S₈₀", "family": "infrared chalcogenide glasses", "design": {"base": "S", "second": "Si", "second_percent": 20, "third": null, "third_percent": 0, "fourth": null, "fourth_percent": 0}, "nominal_atomic_percent": {"S": 80.0, "Si": 20.0}, "method": "A learned potential (a NEP) cooled 6 melts of about 100 atoms (starting temperature 1200 K) at 0.7 K/ps, under 0.3 GPa, and another, PET-MAD, annealed them. r²SCAN+rVV10 then relaxed each glass's atoms and volume at 0 K. The melts were cooled under a load, which was chosen to bring six trial glasses near their measured densities. So fast a quench leaves more disorder than a real glass has, and the composition may really crystallise or unmix. VASP then calculated the cells in r²SCAN+rVV10 at one k-point, without spin. A cell counts as relaxed if no force is over 0.15 eV/Å. A learned potential proposes how the ions follow a strain or a field, and directions in which it slides are pinned. That can leave one cell's modulus a fifth too high. The moduli are Voigt's averages, an upper bound. Neighbours are counted within 0.4 Å of the sum of their covalent radii but not across four-membered rings, and their means are over the atoms. The mean bond length averages each kind of bond's median. The formation energy is from the elements' crystals and molecules, whose runs had their own cutoff and k-meshes, with no correction. The electrons' responses are plain r²SCAN's. The spectrum is of independent electrons on a finer mesh, with the empty bands raised by HSE06's shift. Tauc's line is fitted where α is 100,000 to 400,000 per cm. The index is at 1550 nm, from that spectrum alone. The index leaves out the defects' absorption, below the Tauc gap or under 0.25 eV in r²SCAN. A nearly gapless cell's index can be a fifth from the others'.", "check_against_measurements": {"summary": "Against measurements on chalcogenide films and glasses, this method's mean error, and its root-mean-square error in a change, were: density 3% low and 4% (32 cases, and 1 with no value); Young's modulus 14% low and 20% (32 cases); index 7% high and 11% (18 cases); dielectric constant κ 4% high and 24% (8 cases, and 2 with no value); Tauc gap 22% low and 29% (27 cases). Over amorphous materials of all sorts, they were 1% high and 2% for 50 bond lengths, and 1% high and 13% for 53 coordination numbers. Between like materials the Tauc gap did no better than predicting no change. There were too few cases to judge dielectric constant κ. No formation energy or thermal conductivity was compared.", "properties": {"density": {"bar": "met", "least_change_taken_as_resolved": "10%"}, "Young's modulus": {"bar": "missed, with an error in a change of 20%, against a bar of 13% and 44% for predicting no change", "least_change_taken_as_resolved": "22%"}, "refractive index": {"bar": "missed, with an error in a change of 11%, against a bar of 3.5% and 22% for predicting no change", "least_change_taken_as_resolved": "13%"}, "mean bond length": {"bar": "missed, with an error in a change of 2.7% among films, against a bar of 2% and 22% for predicting no change", "least_change_taken_as_resolved": "4%"}, "mean coordination number": {"bar": "missed, with an error in a change of 13% (15% among films), against a bar of 10% and 69% for predicting no change", "least_change_taken_as_resolved": "17%"}}, "failed": {"Tauc gap, between like materials": "an error in a change of 29%, against a bar of 9% and 24% for predicting no change"}}, "remarks": ["Tauc's line is fitted to the cells' mean r²SCAN spectrum of independent electrons, raised by that much, where α is 100,000 to 400,000 cm⁻¹."], "density_g_per_cm3": {"mean": 1.867, "standard_error": 0.012, "cells": 6}, "youngs_modulus_gpa": {"mean": 8.596, "standard_error": 0.79, "cells": 6}, "refractive_index": {"mean": 1.9, "standard_error": 0.005, "cells": 4}, "static_dielectric_constant": {"mean": 4.679, "standard_error": 0.115, "cells": 4}, "tauc_gap_ev": {"mean": 2.638, "standard_error": 0.144, "cells": 4}, "mean_coordination": {"mean": 2.397, "standard_error": 0.003, "cells": 6}, "mean_bond_length_angstrom": {"mean": 2.113, "standard_error": 0.001, "cells": 6}, "formation_energy_ev_per_atom": {"mean": -0.348, "standard_error": 0.004, "cells": 6}, "reuss_lower_bound_on_youngs_modulus_gpa": 5.721, "neighbours": {"S": {"S": {"number": 0.996, "median_distance_angstrom": 2.068}, "Si": {"number": 1.0, "median_distance_angstrom": 2.136}}, "Si": {"S": {"number": 4.0, "median_distance_angstrom": 2.136}}}, "spectrum": {"note": "Near and below the gap it includes the defect states that so fast a quench leaves.", "photon_energy_ev": [1.6, 2.1, 2.6, 3.1, 3.6, 4.1, 4.6, 5.1, 5.6], "epsilon_2": [0.0, 0.279, 0.007, 0.062, 0.6, 1.513, 2.051, 2.692, 3.076]}, "notes_on_the_results": {"remarks": ["HSE06's highest filled and lowest empty levels at Γ, which may be a defect's, lie 3.10, 3.15, 1.72, 3.14 eV apart in the cells. It puts the six levels on each side of the gap 0.83 eV further apart, on average, than r²SCAN does.", "The cells' own indices are 1.909, 1.886, 1.906, 1.897, and those cells' mean density is 1.876 g/cm³."]}, "run_times": ["melt and quench on a learned NEP in LAMMPS, and an anneal on PET-MAD-S 1.6, 6 runs (100 atoms): 1,210 to 1,469 s each on 4 vCPUs (AMD EPYC).", "r²SCAN+rVV10 relaxation in VASP, 6 runs (100 atoms): 662 to 1,901 s each on 16 vCPUs (AMD EPYC, Intel Xeon).", "r²SCAN response to a field in VASP, 4 runs (100 atoms): 1,457 to 1,960 s each on 16 vCPUs (AMD EPYC).", "r²SCAN+rVV10 force constants in VASP, 4 runs (100 atoms): 503 to 711 s each on 16 vCPUs (AMD EPYC, Intel Xeon).", "r²SCAN+rVV10 elastic constants in VASP, 6 runs (100 atoms): 853 to 2,025 s each on 16 vCPUs (AMD EPYC).", "HSE06 levels in VASP, 4 runs (100 atoms): 123 to 175 s each on 16 vCPUs (AMD EPYC, Intel Xeon).", "r²SCAN optical spectrum in VASP, 4 runs (100 atoms): 624 to 995 s each on 16 vCPUs (AMD EPYC)."]}